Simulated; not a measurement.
{"property": "binding of a point defect to a dislocation", "host": "AlN", "host_structure": "wurtzite", "dislocation": "threading edge (a-type) dislocation", "burgers_vector": "1/3⟨11-20⟩, 3.11 Å long", "line": "[0001]", "glide_plane": "{1-100}", "form": "4 ring (rings as seen along the line)", "defect": "Y in place of Al", "series": ["Substitutes for Al, and its vacancy, at the threading edge (a-type) dislocation (4 ring) in AlN, by defect", "Y in place of Al at the dislocations of AlN, by dislocation"], "definition": "The defect's energy in the perfect crystal less that at its best place found at the core, each over the same cell without it, so that a positive value means attraction. The defect is defined by the atoms added and removed, and may take any shape. The main value has the Fermi level at the middle of each method's own gap, and on each side the charge that HSE06 makes stable there, among those found. The cores' own bands keep their filling.", "cell": "A periodic cell of 680 atoms, 10.0 Å long along the line, has two straight dislocations of opposite sign. Each lies 18 Å from the nearest other, and the cell was strained to cancel its mean stress, except along the line. One dislocation takes the defect.", "method": "Plane-wave PAW DFT in our DFT code, at 0 K, with no vibrations or spin–orbit coupling. Every run has a cutoff of 330 eV (the middle of its fade, and below the program's default for many elements) and Gaussian smearing of 0.01 eV. r²SCAN relaxed the structures, at its own lattice. The values in HSE06 and a dielectric-dependent r²SCAN hybrid (23.6% exact exchange, which is 1/ε∞ in r²SCAN) are single points on those. Each supercell's energy follows our DFT code's search for lower electronic states, magnetic ones included. The reference is a perfect supercell of 672 atoms with the same length along the line. Forces are under 0.02 eV/Å, at the k-point (¼, ¼, ¼). Charged cells have Kumagai and Oba's correction, with r²SCAN's static permittivity (a mean of 8.2), and the two cells are aligned by the potential at the atoms farthest from the cores. A charge counts only where our own test finds its carriers bound to the defect, and not spread through the cell or along a core. A carrier that only a hybrid's own relaxation would trap is missed.", "search": "At the core the learned potential PET-MAD made 63 relaxations, from unlike sites and from random leaps. At each charge of the main search another learned potential relaxed 43 starts. DFT relaxed 15 structures: the lowest of those and some sites picked for their strain or bonding, and at other charges its own lowest and some with a bond opened. The perfect crystal was searched likewise, with 4 in DFT.", "known_errors": "This kind of calculation missed its small check against measurements. In Si, r²SCAN binds neutral O 44% and neutral B 90% more strongly than measured, and neutral Au 53% more weakly, though measurements average over sites. A weaker check of sites, mostly against images of nitride alloys, passed with 9 of 10: in eight cases in GaN, AlN and diamond (four from one experiment) r²SCAN puts the solute on the observed side of the core, as its size alone would, and in GaN it picks the dislocation that gathers more Al, but not the one that gathers more Mg. Binding energies in other hosts, and the charge levels, are unchecked. In 15 repeats, a cell with 1.8 times the atoms changed r²SCAN's binding by 0.025 eV (3%) on average, and by up to 0.08 eV (20%) for a charged dopant in GaAs. In 5, a longer line changed it by 0.016 eV (1%) on average. In 29 random cases, two searches from different seeds, one twice as wide and neither with exchanges of atoms, gave main values within 0.05 eV in 25. For a vacancy and an interstitial in SiC they differed by 0.6 and 0.7 eV (19 and 66%). In 6 cases the energy at some charge differed by over 0.1 eV, so the other charges and the levels are less sure. On 67 bindings in 14 semiconductors, r²SCAN in VASP differed by 0.024 eV (2%) on average, and at most by 0.18 eV (43%), for Cu in InP. That leaves out five in which VASP ended in another spin state, and those in which it gave no value. In 58 tests of r²SCAN, PBEsol and RPBE on small cells, these settings gave forces within 0.5% of those at 600 eV with the default cores.", "doubts": ["Some of these results are doubtful; see the notes after them."], "charge": {"at_the_core": 0, "in_the_perfect_crystal": 0}, "binding_energy_eV": {"r²SCAN": 3.62, "HSE06": 3.57, "dielectric-dependent r²SCAN hybrid": 3.85}, "agreement": "All find attraction. They span 0.28 eV, or 8% of their mean size.", "by_charge": {"+2": {"r²SCAN at the core": "not calculated", "r²SCAN in the perfect crystal": "leaves holes in a band"}, "+1": {"r²SCAN at the core": "leaves holes in a band", "r²SCAN in the perfect crystal": "leaves holes in a band"}, "0": {"r²SCAN at the core": "6 N at 2.32–2.54 Å, 0.0 μB", "r²SCAN in the perfect crystal": "4 N at 2.16–2.21 Å, 0.0 μB", "binding_eV": {"r²SCAN": 3.62, "HSE06": 3.57}}, "−1": {"r²SCAN at the core": "5 N at 2.31–2.46 Å, 1.0 μB", "r²SCAN in the perfect crystal": "not calculated"}, "−2": {"r²SCAN at the core": "5 N at 2.30–2.46 Å, 0.0 μB, but not stable while the clean core is neutral, so the core itself may hold these carriers", "r²SCAN in the perfect crystal": "leaves electrons in a band"}}, "charge_levels": {"about": "Transitions between the charges that count, in eV above the perfect crystal's valence edge, so with no shallow, hydrogen-like ones. HSE06 has only the charges that r²SCAN makes stable, or nearly so, in or near its gap, at the core or in the crystal. The core's are given only within the window in which the clean core stays neutral, as judged by the clean array's bands and by opening a bond to trap two carriers, with like trials of one. Here it's narrowed by a deeper trap, which separate runs found by relaxing a guest's charged form without the guest.", "r²SCAN": {"crystal's_gap": 4.91, "in_the_perfect_crystal": "none found", "window": [0.56, 3.09], "at_the_core": {"0/−1": 2.99}, "binding_eV_with_the_Fermi_level_at_the_window's_ends": [3.62, 3.72]}, "HSE06": {"crystal's_gap": 5.59, "in_the_perfect_crystal": "none found", "window": [0.63, 3.72], "at_the_core": {"0/−1": 3.67}, "binding_eV_with_the_Fermi_level_at_the_window's_ends": [3.57, 3.62]}}, "by_place": {"about": "r²SCAN's binding at each unlike place that it relaxed, with the charge 0 there and in the perfect crystal.", "columns": ["x from the core's middle (Å)", "y", "the clean site's volume (% over the crystal's)", "nearest atoms", "binding (eV)"], "rows": [[0.0, 0.4, 8.5, "6 N at 2.32–2.54 Å", 3.62], [0.0, 0.4, 8.5, "6 N at 2.31–2.86 Å", 3.54], [-1.7, 1.3, 12.4, "4 N at 2.20–2.51 Å", 2.6], [13.2, -0.7, -1.1, "4 N at 2.15–2.20 Å", -0.19, "between the dislocations"], [0.0, -2.6, -8.9, "4 N at 2.13–2.18 Å", -1.21]]}, "structures_in_r²SCAN": {"about": "Of the main states. Atoms are given in Å from the guest, with z along the line, and at the core y normal to {1-100}. The crystal's nearest neighbours are 1.89 Å apart. A Löwdin charge depends on its basis, and suits only a comparison of the two places.", "clean_core": {"period_ang": 4.98, "in_4.98_ang_of_line": {"rings_of_3_4_5_or_7_atoms": {"4": 2}, "atoms_without_their_four_usual_neighbours": {"Al bonded to 5 N": 1, "N bonded to 5 Al": 1}}, "shortest_and_longest_bonds_ang": {"Al–N": [1.82, 2.23]}, "least_and_greatest_bond_angle_deg": [71, 149]}, "at_the_core": {"ang_from_the_core's_middle": 0.4, "side": "away from the extra half-plane (stretched)", "clean_site's_Voronoi_volume_percent_over_the_crystal's": 8.5, "clean_site's_neighbours": {"N": 5}, "electron's_potential_energy_at_the_clean_site_over_the_far_atoms'_eV": -1.18, "nearest_atoms": "6 N at 2.32–2.54 Å", "ang_off_its_site": 0.22, "host_atoms_that_moved_over_0.3_bonds": 0, "Lowdin_charge_e": 1.16, "moment_added_to_the_cell_muB": 0.0, "atoms": ["Y 0.00 0.00 0.00", "N -1.33 -1.85 -0.44", "N 1.35 -1.85 -0.43", "N 2.04 1.07 -0.42", "N -2.05 1.08 -0.42", "N 0.02 -0.13 2.50", "N 0.01 -0.12 -2.54", "Al 0.01 -2.93 0.15", "Al 1.87 1.02 -2.30", "Al -1.89 1.04 -2.29", "Al -1.24 -1.82 -2.27", "Al 1.27 -1.83 -2.27", "Al 1.77 2.81 0.17", "Al -1.78 2.83 0.17"]}, "in_the_perfect_crystal": {"nearest_atoms": "4 N at 2.16–2.21 Å", "ang_off_its_site": 0.07, "host_atoms_that_moved_over_0.3_bonds": 0, "Lowdin_charge_e": 1.02, "moment_added_to_the_cell_muB": 0.0, "relaxation_volume_from_the_cell's_pressure_ang3": 12.7, "atoms": ["Y 0.00 0.00 0.00", "N 1.80 -1.04 -0.61", "N -1.80 -1.04 -0.61", "N 0.00 2.08 -0.61", "N 0.00 0.00 2.21", "N 0.00 0.00 -2.92", "Al 1.62 -0.94 -2.46", "Al 0.00 1.87 -2.46", "Al -1.62 -0.94 -2.46", "Al 3.19 -0.02 0.07", "Al -1.58 2.77 0.07", "Al -3.19 -0.02 0.07", "Al 1.61 -2.75 0.07", "Al 1.58 2.77 0.07", "Al -1.61 -2.75 0.07", "Al 0.00 1.82 2.63", "Al 1.58 -0.91 2.63", "Al -1.58 -0.91 2.63"]}}, "notes_on_the_results": {"doubts": ["With the guest replaced by Al again, the dislocation relaxed up to 0.23 eV below the clean cell in r²SCAN. In every method such a fall is taken off the binding of each state whose core has changed in that way, which the main one's hasn't. A state that is only about halfway there is unsure by the whole fall, and a level includes any difference between its two charges' falls."]}, "run_times": ["r²SCAN relaxation of the host alone in the dipole's cell, with a search for lower electronic states, in our DFT code (680 atoms): 462 s on 16 vCPUs (AMD EPYC).", "a search of a defect's sites and shapes, with the learned potential PET-MAD, 2 runs (672 to 680 atoms): 284 to 337 s each on 16 vCPUs (AMD EPYC, Intel Xeon).", "r²SCAN relaxation of the defect in the dipole's cell, with a search for lower electronic states, in our DFT code, 15 runs (680 atoms): 29 to 99 s each on one H100.", "relaxations with a learned potential, and not DFT, 9 runs (672 to 680 atoms): 6 to 29 s each on one shared H100.", "r²SCAN relaxation of the host after the guest has left, in the dipole's cell, with a search for lower electronic states, in our DFT code, 5 runs (680 atoms): 24 to 42 s each on one H100.", "HSE06 single point of the defect in the dipole's cell, with a search for lower electronic states, in our DFT code, 3 runs (680 atoms): 41 s each on one H100.", "HSE06 single point of the host alone in the dipole's cell, with a search for lower electronic states, in our DFT code (680 atoms): 38 s on one H200.", "HSE06 single point of the host after the guest has left, in the dipole's cell, with a search for lower electronic states, in our DFT code (680 atoms): 39 s on one H100.", "r²SCAN relaxation of carriers that the clean core traps, in the dipole's cell, with a search for lower electronic states, in our DFT code, 4 runs (680 atoms): 784 to 5,592 s each on 16 vCPUs (AMD EPYC, Intel Xeon).", "r²SCAN relaxation of the host after the guest has left, in the dipole's cell, with a search for lower electronic states, in our DFT code (680 atoms): 2,333 s on 16 vCPUs (Intel Xeon).", "HSE06 single point of carriers that the clean core traps, in the dipole's cell, with a search for lower electronic states, in our DFT code (680 atoms): 1,411 s on 32 vCPUs (Intel Xeon).", "HSE06 single point of the host after the guest has left, in the dipole's cell, with a search for lower electronic states, in our DFT code (680 atoms): 1,830 s on 32 vCPUs (Intel Xeon).", "dielectric-dependent r²SCAN hybrid single point of the defect in the dipole's cell, with a search for lower electronic states, in our DFT code (680 atoms): 55 s on one H100.", "dielectric-dependent r²SCAN hybrid single point of the host alone in the dipole's cell, with a search for lower electronic states, in our DFT code (680 atoms): 60 s on one H200.", "r²SCAN relaxation of the host alone in the perfect supercell, with a search for lower electronic states, in our DFT code (672 atoms): 371 s on 16 vCPUs (AMD EPYC).", "r²SCAN relaxation of the defect in the perfect supercell, with a search for lower electronic states, in our DFT code, 4 runs (672 atoms): 28 to 145 s each on one H100.", "HSE06 single point of the defect in the perfect supercell, with a search for lower electronic states, in our DFT code (672 atoms): 44 s on one H100.", "HSE06 single point of the host alone in the perfect supercell, with a search for lower electronic states, in our DFT code (672 atoms): 45 s on one H200.", "dielectric-dependent r²SCAN hybrid single point of the defect in the perfect supercell, with a search for lower electronic states, in our DFT code (672 atoms): 53 s on one H100.", "dielectric-dependent r²SCAN hybrid single point of the host alone in the perfect supercell, with a search for lower electronic states, in our DFT code (672 atoms): 54 s on one H200."]}